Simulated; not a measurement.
{"step": "CH3C(CH2)N* → CH3CN* + CH2*", "covered_by": "N*, 6 in the cell, or 5.4 a nm²", "face": "CoSi₂(111)", "about": "Part of a network of reactions for the thermal atomic layer deposition of CoSi2 on itself. The slab was cut from the crystal at rev-vdW-DF2's lattice (a = 5.349 Å), and is 10.7 Å thick, with its lowest 50% of atoms held and Si outermost. In rev-vdW-DF2 it had the lowest surface energy of 18 endings of 9 low-index faces that aren't polar, each in its smallest cell, at chemical potentials midway between those of the film's equilibria with its two neighbouring solids. In rev-vdW-DF2's tests of this slab with Cl, CO and an adatom, a finer k-mesh than the energies' moved an energy of adsorption by up to 0.02 eV (1.6%), a wider cell (where the site was the same) by 0.01 eV (1.2%), and more held layers by 0.09 eV (7.5%), where the percentages are of those energies' mean size.", "method": "Plane-wave PAW DFT in our DFT code. rev-vdW-DF2 made the structures and vibrations, from starts that learned potentials proposed, and r²SCAN+rVV10, optB88-vdW and RPBE are single points on those structures. optB88-vdW is close kin to rev-vdW-DF2, so their agreement shows little. RPBE has no dispersion, so it binds large fragments too weakly, to the slab and to each other. A star marks what is adsorbed. Energies are electronic, with no zero-point energy unless they say so. PET-MAD ran with D3 dispersion. The slab is Co36Si72, with its lowest 54 atoms held, in a cell of 1.12 nm² by 27.5 Å, with a dipole correction. Its k-mesh is 2×2 shifted for structures and 3×3 shifted for energies, which are extrapolated from a Gaussian smearing of 0.2 eV. Each energy had a search for lower electronic states. rev-vdW-DF2's also tested for a magnet, and the other methods have spin only where it found one. In a bond or a structure the slab's atoms are marked (s) and the layer's (l), and z is from the slab's highest atom under the layer alone. Atoms count as bonded within 1.22 times the sum of their covalent radii plus 0.1 Å, and hollows of different stacking aren't told apart. Wavenumbers are with the slab held still, so by the reduced mass the stretch of a bond to one of its atoms is too low, by up to about half where that atom is much the lighter. The layer is held still too, so the stretch of a heavy atom's bond to one of its light atoms can be several times too low. The layer's copies are spectators, and whatever the equation names is added to them. Every structure has that same count, which stay whole on the slab but are arranged anew, and its energy is taken against the layer alone, as its own search arranged it, which needn't be the lowest way. What is added can squeeze the spectators into the rest of a small cell, which can cost more than on a wide face at this coverage. Only a metal atom that is added, bare or in a complex, may bond to spectators, and not if one of its ligands is their like. Any other bond to one counts as another species, and so as another step. Whether such a layer would form, or last at a process's temperature, isn't tested here. Each reactant and product is at its lowest found, in a cell of its own with the whole layer.", "the_layer_alone_in_rev-vdW-DF2": {"copies_by_their_bonds": {"N to 1 Co and 2 Si": 4, "N to 2 Co and 2 Si": 1, "N to 1 Co and 3 Si": 1}, "copies_under_a_slab_atom": 1, "it_rebuilds_the_face": "It moves atoms of the slab by up to about 1.5 Å."}, "search": "The learned potential PET-MAD began 18 scans and 40 guesses with the bonds half made, tried tops in 64 further arrangements of the spectators, and refined the lowest. DFT tried 2 of its lowest paths, and a lower one may exist. Moves between sites, of the spectators too, are taken to be faster than the step.", "known_errors": ["Against 15 barriers of small molecules on Ru, Rh, Ir and NiAl, derived from measurements (three are those of functionals that match molecular beams, one of them RPBE), the mean absolute error was 0.41 eV (46% of the mean size) in rev-vdW-DF2, 0.50 (55%) in r²SCAN+rVV10, 0.35 (39%) in optB88-vdW and 0.16 (18%) in RPBE. On average rev-vdW-DF2 put the 7 from the gas 0.56 eV (77%) too low, the 5 splittings on the surface 0.29 eV (31%) too low and the 3 recombinations 0.28 eV (22%) too high. In rev-vdW-DF2, 29 differences between them of over 0.2 eV (0.87 on average) were 58% off, and 86% had the right sign. So rev-vdW-DF2 missed our pass mark (0.2 eV and 25%, with differences under 50% off and 85% right in sign). RPBE met it. Trends between faces are barely tested. No measured case had a halogen, a precursor or a large ligand, or was on Mo or a silicide.", "That check is of clean faces. Among spectators only two values were checked, water's binding among O on Ru and CO's barrier to burning among O on Rh (with 0.44 of a layer, against the measured 0.5), and the mean absolute error was 0.18 eV (20% of the mean size) in rev-vdW-DF2, 0.33 (37%) in r²SCAN+rVV10, 0.18 (21%) in optB88-vdW and 0.27 (30%) in RPBE. These are too few for a pass.", "A lower arrangement may exist. A fragment that is no step's reactant has seldom had such a start.", "Of 161 random states and tops on covered faces, a search twice as long from another seed found one lower by over 0.1 eV for 29 (18%), by 1.12 eV at most, and only a higher one for 25. It found one for 1 of the 2 that had none.", "In 14 random cases with no spin in the narrower cells, VASP's r²SCAN+rVV10 gave the saddles' heights over their two ends within 0.008 eV of this program's on average (1.0% of their mean size), and 0.04 eV at worst."], "outcome": "The top is a saddle that was converged on DFT's forces, with a negative curvature along its mode. DFT relaxations from its two sides gave the structures before and after it. Those could stop at 0.05 eV/Å, so either may be a shelf and no true minimum.", "top_above_the_reactants_eV": {"covered": {"rev-vdW-DF2": 2.62, "r²SCAN+rVV10": 2.91, "optB88-vdW": 2.57, "RPBE": 2.44, "range": "0.47 eV, 18% of their mean size (0.34 eV without RPBE)"}, "clean": {"rev-vdW-DF2": 1.59, "r²SCAN+rVV10": 1.54, "optB88-vdW": 1.67, "RPBE": 1.7}}, "top_above_the_products_eV": {"covered": {"rev-vdW-DF2": 1.12, "r²SCAN+rVV10": 1.29, "optB88-vdW": 1.09, "RPBE": 1.19, "range": "0.20 eV, 17% of their mean size (0.20 eV without RPBE)"}, "clean": {"rev-vdW-DF2": 0.8, "r²SCAN+rVV10": 0.81, "optB88-vdW": 0.85, "RPBE": 0.86}}, "reaction_energy_eV": {"covered": {"rev-vdW-DF2": 1.51, "r²SCAN+rVV10": 1.62, "optB88-vdW": 1.48, "RPBE": 1.25, "range": "0.37 eV, 25% of their mean size (0.14 eV without RPBE)", "signs": "agree"}, "clean": {"rev-vdW-DF2": 0.79, "r²SCAN+rVV10": 0.73, "optB88-vdW": 0.82, "RPBE": 0.84}}, "rise_of_the_top_from_the_clean_face_eV": {"rev-vdW-DF2": 0.13, "r²SCAN+rVV10": 0.27, "optB88-vdW": -0.05, "RPBE": 0.01, "range": "0.32 eV, 278% of their mean size (0.32 eV without RPBE)", "signs": "differ"}, "rates": {"about": "By transition-state theory, at kT/h over the highest in free energy of the top and the two sides, with no tunnelling, diffusion or count of equivalent paths. Where two fragments meet, a constant is per site, and is to be multiplied by both coverages. The adsorbate's atoms vibrate harmonically on a rigid slab, with imaginary modes and those under 50 cm⁻¹ raised to that, which understates the entropy of what is loosely bound. They leave out the layer's own vibrations and the entropy of its arrangements.", "°C": [200, 300, 400], "forward": {"rev-vdW-DF2_zero_point_change_to_the_top_eV": -0.11, "rev-vdW-DF2_prefactor_over_the_top_at_300_°C_per_s": "6.5e+12", "log10_rate_constant_per_s": {"rev-vdW-DF2": [-14.1, -9.3, -5.9], "r²SCAN+rVV10": [-17.1, -11.8, -8.1], "optB88-vdW": [-13.5, -8.9, -5.6], "RPBE": [-12.1, -7.7, -4.6], "range": [5.0, 4.1, 3.5], "range_without_RPBE": [3.6, 2.9, 2.5]}}, "backward": {"rev-vdW-DF2_zero_point_change_to_the_top_eV": 0.0, "rev-vdW-DF2_prefactor_over_the_top_at_300_°C_per_s": "5.4e+11", "log10_rate_constant_per_s": {"rev-vdW-DF2": [-0.2, 1.9, 3.3], "r²SCAN+rVV10": [-2.0, 0.4, 2.0], "optB88-vdW": [0.1, 2.1, 3.5], "RPBE": [-0.9, 1.3, 2.8], "range": [2.1, 1.7, 1.5], "range_without_RPBE": [2.1, 1.7, 1.5]}}}, "in_rev-vdW-DF2": {"apart": {"CH3C(CH2)N*": "C to 1 Si; N to 1 Co and 1 Si", "CH2*": "C to 1 Co and 1 Si", "CH3CN*": "N to 1 Si"}, "along_the_path": {"before": {"eV_against_the_top_on_the_structures_mesh": -1.09, "parting_C1–C4_Å": 1.5, "bonded": "C to 1 Si; N to 1 Co and 1 Si"}, "top": {"eV_against_the_top_on_the_structures_mesh": 0.0, "parting_C1–C4_Å": 2.05, "bonded": "C to 1 Co and 1 Si (×2); N to 1 Co and 1 Si"}, "after": {"eV_against_the_top_on_the_structures_mesh": -0.41, "parting_C1–C4_Å": 3.19, "bonded": "C to 1 Co and 1 Si; C to 1 Co; N to 1 Co and 1 Si"}}, "at_the_top": {"bonds_to_the_slab_Å": {"C1–Si(s)": [1.9], "C1–Co(s)": [2.18], "C4–Co(s)": [2.1], "C4–Si(s)": [2.18], "N9–Si(s)": [1.74], "N9–Co(s)": [2.07]}, "own_bonds_Å": {"C1–H2": 1.1, "C1–H3": 1.09, "C4–C5": 1.5, "C5–H6": 1.1, "C5–H7": 1.1, "C5–H8": 1.1, "C4–N9": 1.3}, "bader_charge_e": -1.61, "bader_charges_e": {"C1": -0.8, "H2": 0.06, "H3": 0.11, "C4": 0.36, "C5": 0.03, "H6": 0.04, "H7": 0.03, "H8": 0.07, "N9": -1.5}, "work_function_eV": {"the_layer_alone": 5.1, "with_it": 4.78}, "wavenumbers_cm-1": "295i 144 178 204 228 282 342 366 412 572 582 653 847 910 957 995 1041 1334 1352 1403 1414 1436 2922 2975 2989 3021 3058", "to_the_nearest_spectators_Å": ["H8–N(l) 2.44", "H3–N(l) 2.48", "H8–N(l) 3.00"], "structure_Å": "C1 0.00 0.00 0.41; H2 0.55 0.58 1.17; H3 -0.90 -0.47 0.82; C4 0.83 -1.87 0.40; C5 1.85 -1.79 1.50; H6 1.33 -1.58 2.45; H7 2.36 -2.76 1.60; H8 2.58 -0.99 1.32; N9 0.06 -2.90 0.19; Co(s) -0.83 0.89 -1.40; Si(s) 1.05 -0.33 -1.13; Co(s) 1.01 -2.49 -1.60; Si(s) -1.04 -3.48 -1.02; N(l) 3.64 0.89 0.19; N(l) -3.09 -1.45 0.23; N(l) 5.30 -1.50 0.16"}}, "doubts": ["Some of these results are doubtful; see the notes after them."], "notes_on_the_results": {"doubts": ["CH3C(CH2)N*, with the layer, moves an atom of the slab by about 1.67 Å, so it doesn't simply lie on the face as that was cut.", "CH2*, with the layer, moves an atom of the slab by about 1.69 Å, so it doesn't simply lie on the face as that was cut.", "CH3CN*, with the layer, moves an atom of the slab by about 1.55 Å, so it doesn't simply lie on the face as that was cut.", "The top, with the layer, moves an atom of the slab by about 1.71 Å, so it doesn't simply lie on the face as that was cut.", "The layer itself may not last. In rev-vdW-DF2 a structure of it in which one of the slab's atoms left its site lay 0.71 eV lower, and was set aside."]}, "run_times": ["a search for a fragment's layers with the learned potential PET-MAD (126 atoms): 3,873 s on 16 vCPUs (AMD EPYC).", "anneals by molecular dynamics, and relaxations with a learned potential, and not DFT (114 atoms): 159 s on one shared H100.", "relaxations with a learned potential, and not DFT (114 atoms): 2 s on one shared H100.", "rev-vdW-DF2 relaxation of a slab in our DFT code, 5 runs (114 atoms): 102 to 273 s each on 16 vCPUs (AMD EPYC).", "rev-vdW-DF2 single point on a slab in our DFT code, with a search for lower electronic states, 4 runs (114 to 123 atoms): 56 to 890 s each on 16 vCPUs (AMD EPYC, Intel Xeon).", "a search for a fragment's poses with the learned potential PET-MAD (117 atoms): 870 s on 16 vCPUs (AMD EPYC).", "a search for a step's saddles with the learned potential PET-MAD, 2 runs (117 to 123 atoms): 1,089 to 3,110 s each on 16 vCPUs (AMD EPYC).", "a search for a fragment's poses among spectators with the learned potential PET-MAD (123 atoms): 1,353 s on 16 vCPUs (Intel Xeon).", "rev-vdW-DF2 search for a saddle and its ends in our DFT code, with the learned potential PET-MAD choosing the steps (123 atoms): 755 s on 16 vCPUs (AMD EPYC).", "r²SCAN+rVV10 single point on a slab in our DFT code, with a search for lower electronic states, 2 runs (114 to 123 atoms): 145 to 229 s each on 16 vCPUs (AMD EPYC, Intel Xeon).", "optB88-vdW single point on a slab in our DFT code, with a search for lower electronic states, 2 runs (114 to 123 atoms): 48 to 86 s each on 16 vCPUs (AMD EPYC, Intel Xeon).", "RPBE single point on a slab in our DFT code, with a search for lower electronic states, 2 runs (114 to 123 atoms): 74 to 142 s each on 16 vCPUs (Intel Xeon).", "rev-vdW-DF2 force constants of an adsorbate by finite differences in our DFT code, 2 runs (123 atoms): 927 to 1,132 s each on 16 vCPUs (Intel Xeon)."]}